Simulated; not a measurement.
{"fragment": "RhCl", "formula": "RhCl", "covered_by": "CN*, 2 in the cell, or 2.0 a nm²", "face": "Rh(111)", "about": "Part of a network of reactions for the thermal atomic layer deposition of Rh on itself. The slab was cut from the crystal at rev-vdW-DF2's lattice (a = 3.811 Å), and is 6.6 Å thick, with its lowest 50% of atoms held. In rev-vdW-DF2's tests of this slab with Cl, CO and an adatom, a finer k-mesh than the energies' moved an energy of adsorption by up to 0.01 eV (0.6%), a wider cell (where the site was the same) by 0.04 eV (2.1%), and more held layers by 0.06 eV (3.0%), where the percentages are of those energies' mean size. The clean slab has no moment in rev-vdW-DF2, but r²SCAN+rVV10 has a magnetic state that is 3 meV an atom lower, which isn't used.", "method": "Plane-wave PAW DFT in our DFT code. rev-vdW-DF2 made the structures and vibrations, from starts that learned potentials proposed, and r²SCAN+rVV10, optB88-vdW and RPBE are single points on those structures. optB88-vdW is close kin to rev-vdW-DF2, so their agreement shows little. RPBE has no dispersion, so it binds large fragments too weakly, to the slab and to each other. A star marks what is adsorbed. Energies are electronic, with no zero-point energy unless they say so. PET-MAD ran with D3 dispersion. The slab is Rh64, with its lowest 32 atoms held, in a cell of 1.01 nm² by 22.5 Å, with a dipole correction. Its k-mesh is 2×2 shifted for structures and 3×3 shifted for energies, which are extrapolated from a Gaussian smearing of 0.2 eV. Each energy had a search for lower electronic states. rev-vdW-DF2's also tested for a magnet, and the other methods have spin only where it found one. In a bond or a structure the slab's atoms are marked (s) and the layer's (l), and z is from the slab's highest atom under the layer alone. Atoms count as bonded within 1.22 times the sum of their covalent radii plus 0.1 Å, and hollows of different stacking aren't told apart. Wavenumbers are with the slab held still, so by the reduced mass the stretch of a bond to one of its atoms is too low, by up to about half where that atom is much the lighter. The layer is held still too, so the stretch of a heavy atom's bond to one of its light atoms can be several times too low. The layer's copies are spectators, and whatever the equation names is added to them. Every structure has that same count, which stay whole on the slab but are arranged anew, and its energy is taken against the layer alone, as its own search arranged it, which needn't be the lowest way. What is added can squeeze the spectators into the rest of a small cell, which can cost more than on a wide face at this coverage. Only a metal atom that is added, bare or in a complex, may bond to spectators, and not if one of its ligands is their like. Any other bond to one counts as another species, and so as another step. Whether such a layer would form, or last at a process's temperature, isn't tested here.", "the_layer_alone_in_rev-vdW-DF2": {"copies_by_their_bonds": {"C to 3 Rh; N to 2 Rh": 2}}, "known_errors": ["Against 9 binding energies of H, O and small molecules on Ru, Rh and Ir, derived from measurements, the mean absolute error was 0.33 eV (29% of the mean size) in rev-vdW-DF2, 0.49 (43%) in r²SCAN+rVV10, 0.33 (29%) in optB88-vdW and 0.29 (25%) in RPBE. In rev-vdW-DF2, all of them were too strong. RPBE's error is mostly that of NH₃ and two alkanes, which it binds too weakly or not at all. In rev-vdW-DF2, 7 differences between them of over 0.2 eV (0.61 on average) were 25% off, and 100% had the right sign. So rev-vdW-DF2 missed our pass mark (0.2 eV and 25%, with differences under 50% off and 85% right in sign). Trends between faces are barely tested. No measured case had a halogen, a precursor or a large ligand, or was on Mo or a compound.", "In all 26 whole reactions that were checked against tabulated enthalpies (of metal halides, carbonyls and RuO₄), all four methods put the way from the gaseous precursor to the film too far uphill, by a mean 1.6 to 1.9 eV a molecule (47% to 57% of the mean size). Their spread doesn't show this error, and how it's shared among the steps is unknown.", "That check is of clean faces. Among spectators only two values were checked, water's binding among O on Ru and CO's barrier to burning among O on Rh (with 0.44 of a layer, against the measured 0.5), and the mean absolute error was 0.18 eV (20% of the mean size) in rev-vdW-DF2, 0.33 (37%) in r²SCAN+rVV10, 0.18 (21%) in optB88-vdW and 0.27 (30%) in RPBE. These are too few for a pass.", "A lower arrangement may exist. A fragment that is no step's reactant has seldom had such a start.", "Of 161 random states and tops on covered faces, a search twice as long from another seed found one lower by over 0.1 eV for 29 (18%), by 1.12 eV at most, and only a higher one for 25. It found one for 1 of the 2 that had none.", "In 14 random cases with no spin in the narrower cells, VASP's r²SCAN+rVV10 gave the saddles' heights over their two ends within 0.008 eV of this program's on average (1.0% of their mean size), and 0.04 eV at worst."], "search": "The learned potential PET-MAD relaxed 56 starts, and then 48 changes to the lowest. Some were set aside, as it broke up (1 start). Another learned potential relaxed the lowest again. DFT relaxed 5 of the proposed structures.", "reaction": "Rh(solid) + HCl(g) → RhCl* + 0.5 H2(g)", "its_energy_eV": {"covered": {"rev-vdW-DF2": -1.04, "r²SCAN+rVV10": -0.98, "optB88-vdW": -1.12, "RPBE": -0.64, "range": "0.48 eV, 51% of their mean size (0.14 eV without RPBE)", "signs": "agree"}, "clean": {"rev-vdW-DF2": 0.24, "r²SCAN+rVV10": 0.11, "optB88-vdW": 0.12, "RPBE": 0.54}}, "rise_from_the_clean_face_eV": {"rev-vdW-DF2": -1.27, "r²SCAN+rVV10": -1.09, "optB88-vdW": -1.25, "RPBE": -1.18, "range": "0.18 eV, 15% of their mean size (0.18 eV without RPBE)", "signs": "agree"}, "in_rev-vdW-DF2": {"bonded": "Rh to 3 Rh; Cl to 1 Rh; Rh to a spectator's N (×2)", "bonded_on_the_clean_face": "Rh to 3 Rh; Cl to 1 Rh", "bonds_to_the_slab_Å": {"Rh1–Rh(s)": [2.63, 2.67, 2.69], "Cl2–Rh(s)": [2.37]}, "own_bonds_Å": {"Rh1–Cl2": 2.43}, "bader_charge_e": 0.23, "bader_charges_e": {"Rh1": 0.61, "Cl2": -0.38}, "work_function_eV": {"the_layer_alone": 5.87, "with_it": 5.85}, "wavenumbers_cm-1": "70 128 158 178 210 221", "to_the_nearest_spectators_Å": ["Rh1–N(l) 1.98", "Rh1–N(l) 2.05"], "structure_Å": "Rh1 0.00 0.00 2.09; Cl2 -0.03 2.42 2.31; Rh(s) -0.04 -1.59 -0.07; Rh(s) -1.32 0.74 -0.11; Rh(s) 1.37 0.73 -0.03; Rh(s) 0.02 3.06 0.03; N(l) 1.01 -1.68 2.39; N(l) -2.01 -0.22 2.38"}, "run_times": ["a search for a fragment's layers with the learned potential PET-MAD (96 atoms): 2,444 s on 16 vCPUs (AMD EPYC).", "anneals by molecular dynamics, and relaxations with a learned potential, and not DFT (68 atoms): 172 s on one shared H100.", "relaxations with a learned potential, and not DFT, 2 runs (68 to 70 atoms): 2 s each on one shared H100.", "rev-vdW-DF2 relaxation of a slab in our DFT code, 9 runs (68 to 70 atoms): 48 to 322 s each on 16 vCPUs (AMD EPYC, Intel Xeon).", "rev-vdW-DF2 single point on a slab in our DFT code, with a search for lower electronic states, 4 runs (68 to 70 atoms): 26 to 343 s each on 16 vCPUs (AMD EPYC, Intel Xeon).", "a search for a fragment's poses with the learned potential PET-MAD (66 atoms): 78 s on 16 vCPUs (AMD EPYC).", "a search for a fragment's poses among spectators with the learned potential PET-MAD (70 atoms): 377 s on 16 vCPUs (Intel Xeon).", "r²SCAN+rVV10 single point on a slab in our DFT code, with a search for lower electronic states, 2 runs (68 to 70 atoms): 99 to 122 s each on 16 vCPUs (AMD EPYC).", "optB88-vdW single point on a slab in our DFT code, with a search for lower electronic states, 2 runs (68 to 70 atoms): 40 to 104 s each on 16 vCPUs (AMD EPYC, Intel Xeon).", "RPBE single point on a slab in our DFT code, with a search for lower electronic states, 2 runs (68 to 70 atoms): 29 to 57 s each on 16 vCPUs (AMD EPYC).", "rev-vdW-DF2 force constants of an adsorbate by finite differences in our DFT code (70 atoms): 485 s on 16 vCPUs (Intel Xeon)."]}